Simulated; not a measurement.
{"formula": "Cu2ZnSiTe2S2", "space_group": "C2", "property": "point defect", "of": {"defect": "Mg on Cu's site"}, "method": {"name": "r²SCAN supercell at one k-point, searched from several starting structures in PBEsol, corrected for its size, and set against HSE06's band edges", "program": "VASP 6.6.1, with our DFT code for the band edges and the permittivity, and pydefect 0.10.1 for the correction"}, "notes": ["Charges from +1 to −1 were calculated, in a supercell of 48 atoms whose images lie 10.5 Å apart. There, at one mean-value k-point, away from Γ, VASP relaxed eleven defect structures with PBEsol, and then, with r²SCAN, the best at each charge that the defect held. A relaxation stops, often at its first step in the second functional, once it is predicted to gain under 4 meV more in the first or 8 meV in the second, and that gain is counted. One that runs out of steps may have up to 50 meV left. The size correction (after Kumagai and Oba) uses a static permittivity of 10.8 to 11.4 by axis.", "Only the nearest neighbours are listed, so longer bonds may be left out.", "The remaining notes are on the crystal's structure and ground state.", "r²SCAN puts Cu's and Ag's filled d levels too high, so such a compound's gap is typically 0.6 to 1.1 eV too narrow, and can close."], "caution": "Some of these results are doubtful; see the notes after them.", "values": {"host_band_gap_eV": 1.78, "stable_charges": [1, 0], "transition_levels": [{"charges": "+1/0", "above_valence_band_eV": 1.76, "below_conduction_band_eV": 0.02, "kind": "shallow donor"}], "formation_energy_with_fermi_level_at_valence_band_top_eV": {"+1": 0.33, "0": 2.09, "-1": 4.07}, "formation_energy_with_fermi_level_in_mid_gap_eV": 1.22, "growth_for_these_energies": {"favours_the_defect": "most", "chemical_potentials_from_elements_at_0_K_eV": {"Mg": -2.46, "Cu": -0.06}, "in_equilibrium_with": ["the phases into which the crystal would decompose, in its place", "solid Cu₄Si from our own calculations", "solid SiS₂ from the Materials Project", "solid ZnTe from the Materials Project", "solid Cu₃SiTe₄ from Alexandria", "solid Cu₂ZnSiS₄ from the Materials Project", "solid Mg₂SiS₄ from the Materials Project"]}}, "structure": {"cell": {"a": 12.405, "b": 5.602, "c": 5.575, "beta": 115.35}, "sites": [["Cu", "4c", 0.2496, 0, 0.3062], ["Zn", "2a", 0, 0.4745, 0], ["Si", "2b", 0, 0.0402, 0.5], ["Te", "4c", 0.1335, 0.7689, 0.871], ["S", "4c", 0.1192, 0.245, 0.383]], "relaxed_in": "r²SCAN", "starting_structure": "a calculated one from the Open Quantum Materials Database"}, "ground_state": {"method": "r²SCAN", "program": "our DFT code", "energy_above_hull_meV_per_atom": 54, "magnetic_order": "none"}, "notes_on_the_results": {"notes": ["Aligned by the mean electrostatic potential, HSE06's valence-band top lies 0.55 eV below r²SCAN's, and its conduction-band bottom 0.12 eV above r²SCAN's, whose gap is 1.11 eV with the supercell's settings. These values leave out spin–orbit coupling, which narrows the ground state's gap by 0.07 eV. Unless it is said below, a deep level stays put while those edges move, so its depth changes by that edge's shift.", "The level (+1/0) is shallow: no deeper state of its electron was found by a search that began in PBEsol, and a hydrogen-like model with a calculated band mass of 0.19 free-electron masses binds it by roughly 0.021 eV. No negative state was found to be stable in the gap (though the crossing (+1/−1) lies only 0.09 eV inside the conduction band).", "At a charge of +1, it has 2 S at 2.42 Å and 2 Te at 2.75 Å, where Cu had 2 S at 2.30 Å and 2 Te at 2.57 Å.", "At a charge of −1 it or the atoms near it can rearrange, but the best such structure that was found misses being stable by 0.21 eV where it comes nearest: it has 2 S at 2.44 Å and 2 Te at 2.71 to 2.79 Å, where Cu had 2 S at 2.30 Å and 2 Te at 2.57 Å.", "These energies put the crystal 54 meV per atom above its competing phases of other formulas, so it is taken as level with them, which narrows the chemical potentials' range or fixes them.", "No growth is in equilibrium with so unstable a crystal. Its own atoms' chemical potentials are on average 0.05 eV higher than those that are used, and one element's may be many times that, which would shift the formation energies, but not the levels."], "on_the_method": {"known_error": "Twenty donors' levels were 0.15 eV from measured ones on average, but the seven deeper than 0.1 eV were 0.4 off and the worst 1.4; formation energies were 0.5 eV off for Schottky and Frenkel pairs, nearly all in halides, and a like calculation of neutral oxygen vacancies was 0.8 eV off."}}, "run_times": {"this_property": ["Our DFT code, r²SCAN single point (8 atoms, 48 k-points): 9 s on 4 vCPUs (Intel Xeon 6975P-C).", "Our DFT code, HSE06 single point with band energies (8 atoms, 100 k-points, bands at 3 k-points): 2.0 min on 16 vCPUs (AMD EPYC).", "Our DFT code, r²SCAN single point with band energies (8 atoms, 135 k-points, bands at 4 k-points): 13 s on 4 vCPUs (AMD EPYC).", "Our DFT code, r²SCAN DFPT Γ-point phonons, permittivity and Born charges with their ground state (8 atoms, 128 k-points, further k-points of its own for the field's response): 2.9 min on 4 vCPUs (AMD EPYC 9R45).", "pydefect, finite-size charge corrections, 15 runs: 2 to 4 s each on 4 vCPUs (Intel Xeon), summing to 44 s.", "Its runs, timed or not, include those on the perfect crystal, and any on an element, but not those behind its hull of competing phases."]}}